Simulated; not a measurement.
{"formula": "Ca3Pd5Zn6", "space_group": "Pmmn", "property": "electric field gradients and quadrupole couplings", "method": {"name": "r²SCAN", "program": "our DFT code", "known_error": "In our tests on 74 crystals, 83 quadrupole couplings of various elements lay typically 10% from the measured ones, and within 25% four times in five, though small ones can be far off."}, "notes": ["The gradients are for atoms at rest. Vzz is the tensor's principal value of largest size. A coupling is the size of eQVzz/h, for the isotope's tabulated quadrupole moment Q (Stone, IAEA, INDC(NDS)-0833, 2021). A site's number counts its element's sites in the structure's order."], "caution": "Some of these results are doubtful; see the notes after them.", "values": {"sites": {"Ca1": {"Vzz_1e21_V_per_m2": -0.98, "asymmetry": 0.81, "isotope": "43Ca", "quadrupole_coupling_size_MHz": 0.962, "highest_NQR_line_MHz": 0.192}, "Ca2": {"Vzz_1e21_V_per_m2": 1.5, "asymmetry": 0.71, "isotope": "43Ca", "quadrupole_coupling_size_MHz": 1.48, "highest_NQR_line_MHz": 0.299}, "Pd1": {"Vzz_1e21_V_per_m2": -5.79, "asymmetry": 0.34, "isotope": "105Pd", "quadrupole_coupling_size_MHz": 92.4, "highest_NQR_line_MHz": 27.1}, "Pd2": {"Vzz_1e21_V_per_m2": 6.0, "asymmetry": 0.68, "isotope": "105Pd", "quadrupole_coupling_size_MHz": 95.8, "highest_NQR_line_MHz": 26.7}, "Pd3": {"Vzz_1e21_V_per_m2": -4.17, "asymmetry": 0.02, "isotope": "105Pd", "quadrupole_coupling_size_MHz": 66.6, "highest_NQR_line_MHz": 20.0}, "Zn1": {"Vzz_1e21_V_per_m2": 7.31, "asymmetry": 0.4, "Vzz_axis": "along c", "isotope": "67Zn", "quadrupole_coupling_size_MHz": 21.6, "highest_NQR_line_MHz": 6.29}, "Zn2": {"Vzz_1e21_V_per_m2": -1.24, "asymmetry": 0.7, "Vzz_axis": "along b", "isotope": "67Zn", "quadrupole_coupling_size_MHz": 3.64, "highest_NQR_line_MHz": 1.01}, "Zn3": {"Vzz_1e21_V_per_m2": 2.6, "asymmetry": 0.42, "Vzz_axis": "at 71° to its shortest bond (to Pd)", "isotope": "67Zn", "quadrupole_coupling_size_MHz": 7.68, "highest_NQR_line_MHz": 2.23}, "Zn4": {"Vzz_1e21_V_per_m2": -1.54, "asymmetry": 0.34, "Vzz_axis": "at 57° to its shortest bond (to Pd)", "isotope": "67Zn", "quadrupole_coupling_size_MHz": 4.53, "highest_NQR_line_MHz": 1.33}}}, "structure": {"origin_choice": 2, "cell": {"a": 4.25, "b": 12.66, "c": 9.374}, "sites": [["Ca", "2a", 0.25, 0.25, 0.2402], ["Ca", "4e", 0.25, 0.5591, 0.2518], ["Pd", "2a", 0.25, 0.25, 0.707], ["Pd", "4e", 0.25, 0.1347, 0.9612], ["Pd", "4e", 0.25, 0.5858, 0.6322], ["Zn", "2b", 0.25, 0.75, 0.0573], ["Zn", "2b", 0.25, 0.75, 0.4707], ["Zn", "4e", 0.25, 0.1031, 0.5169], ["Zn", "4e", 0.25, 0.5684, 0.9105]], "relaxed_in": "r²SCAN", "starting_structure": "a calculated one from the Alexandria database"}, "ground_state": {"method": "r²SCAN", "program": "our DFT code", "energy_above_hull_meV_per_atom": 37, "magnetic_order": "none"}, "notes_on_the_results": {"notes": ["At Zn2, a coarser mesh of k-points changes the gradient by 5%.", "At Zn3, a coarser mesh of k-points changes the gradient by 6%.", "At Zn4, a coarser mesh of k-points changes the gradient by 9%.", "The gradient at Pd1, Pd2 and Pd3 is what is left of large parts that cancel. In our repeats of gradients over 0.3 × 10²¹ V/m² that passed our other checks, our DFT code's and VASP's sizes differed by over a quarter at 3 of 36 sites of Pd and 12 of 55 of Pt.", "At Ca1, Ca2, Pd1, Pd2 and Pd3, a coarser mesh of k-points may change the gradient by up to a quarter, or by 0.04 × 10²¹ V/m² where it is small.", "Where the asymmetry is near 1, Vzz's sign and axis say little."]}, "run_times": {"this_property": ["Our DFT code, r²SCAN single point with electric field gradients, 2 runs (28 atoms): 28 s (120 k-points) and 2.3 min (192 k-points) on 16 vCPUs (Intel Xeon)."]}}